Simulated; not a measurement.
{"formula": "FeSbS", "space_group": "P2_1/c", "property": "phonon spectrum", "method": {"name": "harmonic phonons by finite displacements in r²SCAN", "program": "The DFT code for the forces and phonopy 4.13 for the interpolation, with our own scripts for the force constants and sums", "known_error": "In our tests of r²SCAN on insulators without moments, the highest optical frequency at Γ, without any longitudinal shift, was typically 1.3% from the measured one (91 crystals) and the entropy at 298 K 1.2% (62), with nine in ten within about 6 and 4%, but one soft polar mode was 30% too low."}, "notes": ["The force constants are from frozen waves at 8 distinct wavevectors, on a superlattice that is at least 11 Å across.", "The LO–TO splitting is from Born charges and ε∞ found by perturbation theory with r²SCAN.", "The optical frequencies at Γ are without the shift of the longitudinal modes.", "The sums over the modes are given whether or not the crystal survives to each temperature, and leave out anharmonicity and thermal expansion.", "An instability between the calculated wavevectors could be missed, as could a weak one to a uniform strain.", "The Debye temperature is that of a Debye spectrum with the same mean frequency, and can lie far from the usual one, which rests on the sound waves.", "The dispersion's lines are in the reciprocal axes of the conventional cell, and run from Γ up to the wave that doubles the primitive cell. A point with * is interpolated, which is least sure for the lowest branches, and can make a real mode imaginary. At ζ = 0 the longitudinal modes have their shift for that direction.", "Wavevectors q are in the reciprocal axes of the conventional cell.", "The values leave out spin–orbit coupling."], "caution": "The crystal's structure or ground state is in some doubt; see the notes after the results.", "values": {"has_imaginary_modes": false, "highest_frequency_cm-1": 443, "optical_frequencies_at_gamma_cm-1": [110, 118, 135, 142, 145, 146, 162, 168, 171, 200, 216, 230, 232, 238, 239, 251, 253, 259, 260, 305, 315, 324, 330, 332, 333, 342, 342, 348, 357, 374, 405, 410, 413], "highest_longitudinal_frequency_at_gamma_cm-1": 443, "frequencies_at_zone_boundary_cm-1": {"q = (1/2, 0, 0)": [86, 94, 98, 98, 133, 137, 145, 151, 155, 157, 165, 165, 196, 200, 208, 237, 243, 247, 256, 264, 265, 271, 305, 311, 317, 326, 329, 336, 345, 346, 355, 366, 377, 405, 407, 433], "q = (0, 0, 1/2)": [91, 91, 97, 97, 136, 136, 144, 144, 148, 148, 170, 170, 220, 220, 227, 227, 233, 233, 263, 263, 270, 270, 300, 300, 319, 319, 332, 332, 351, 351, 359, 359, 391, 391, 417, 417], "q = (0, 1/2, 0)": [92, 92, 101, 101, 129, 129, 142, 142, 151, 151, 169, 169, 202, 202, 217, 217, 244, 244, 251, 251, 268, 268, 303, 303, 326, 326, 330, 330, 351, 351, 361, 361, 396, 396, 414, 414], "q = (1/2, 0, 1/2)": [109, 109, 113, 113, 137, 137, 137, 137, 147, 147, 168, 168, 210, 210, 230, 230, 232, 232, 265, 265, 275, 275, 294, 294, 322, 322, 329, 329, 342, 342, 355, 355, 392, 392, 427, 427], "q = (1/2, 1/2, 0)": [112, 112, 120, 120, 135, 135, 142, 142, 150, 150, 170, 170, 206, 206, 213, 213, 238, 238, 255, 255, 271, 271, 310, 310, 327, 327, 331, 331, 350, 350, 361, 361, 397, 397, 412, 412], "q = (0, 1/2, 1/2)": [112, 112, 123, 123, 126, 126, 140, 140, 159, 159, 163, 163, 208, 208, 232, 232, 244, 244, 256, 256, 261, 261, 305, 305, 328, 328, 328, 328, 343, 343, 363, 363, 394, 394, 413, 413], "q = (1/2, 1/2, 1/2)": [114, 114, 123, 123, 126, 126, 138, 138, 144, 144, 178, 178, 207, 207, 233, 233, 244, 244, 254, 254, 268, 268, 306, 306, 321, 321, 333, 333, 340, 340, 356, 356, 398, 398, 415, 415]}, "dispersion_cm-1": {"(ζ, 0, 0)": {"ζ = 0": [0, 0, 0, 110, 118, 135, 142, 145, 146, 162, 169, 171, 200, 216, 232, 237, 239, 251, 252, 253, 260, 260, 305, 315, 324, 330, 332, 333, 342, 343, 357, 362, 374, 405, 410, 437], "ζ = 1/4*": [50, 55, 90, 110, 118, 136, 138, 145, 151, 160, 167, 168, 198, 211, 230, 238, 240, 243, 253, 259, 262, 268, 305, 312, 323, 325, 332, 333, 343, 345, 357, 363, 376, 405, 409, 435], "ζ = 1/2": [86, 94, 98, 98, 133, 137, 145, 151, 155, 157, 165, 165, 196, 200, 208, 237, 243, 247, 256, 264, 265, 271, 305, 311, 317, 326, 329, 336, 345, 346, 355, 366, 377, 405, 407, 433]}, "(0, ζ, 0)": {"ζ = 0": [0, 0, 0, 110, 118, 136, 142, 145, 147, 162, 168, 171, 200, 228, 230, 232, 239, 244, 251, 254, 259, 260, 305, 315, 324, 331, 332, 333, 342, 348, 356, 357, 374, 410, 413, 421], "ζ = 1/4*": [48, 58, 86, 114, 124, 124, 134, 144, 151, 162, 165, 171, 201, 215, 221, 231, 238, 248, 249, 255, 260, 266, 303, 312, 323, 326, 329, 338, 344, 351, 359, 359, 381, 407, 413, 419], "ζ = 1/2": [92, 92, 101, 101, 129, 129, 142, 142, 151, 151, 169, 169, 202, 202, 217, 217, 244, 244, 251, 251, 268, 268, 303, 303, 326, 326, 330, 330, 351, 351, 361, 361, 396, 396, 414, 414]}, "(0, 0, ζ)": {"ζ = 0": [0, 0, 0, 110, 118, 135, 142, 145, 146, 162, 168, 171, 212, 216, 232, 237, 238, 239, 251, 253, 259, 260, 305, 315, 324, 330, 332, 333, 342, 342, 357, 374, 387, 405, 410, 418], "ζ = 1/4*": [52, 54, 90, 111, 113, 133, 141, 147, 149, 156, 169, 170, 213, 217, 231, 232, 239, 246, 246, 257, 267, 267, 302, 307, 322, 323, 329, 337, 346, 346, 356, 371, 386, 400, 414, 418], "ζ = 1/2": [91, 91, 97, 97, 136, 136, 144, 144, 148, 148, 170, 170, 220, 220, 227, 227, 233, 233, 263, 263, 270, 270, 300, 300, 319, 319, 332, 332, 351, 351, 359, 359, 391, 391, 417, 417]}}, "density_of_states": {"bin_width_cm-1": 25, "percent_of_modes": [0, 0, 1, 2, 8, 13, 8, 1, 7, 9, 11, 1, 9, 12, 6, 4, 6, 1]}, "mean_frequency_cm-1": 248, "mean_frequency_by_element_cm-1": {"Fe": 271, "Sb": 150, "S": 324}, "debye_temperature_of_the_mean_frequency_K": 476, "widest_gap_cm-1": 17, "branch_groups": [{"branches": 12, "range_cm-1": [0, 179], "kinetic_energy_percent": {"Sb": 86}}, {"branches": 10, "range_cm-1": [196, 276], "kinetic_energy_percent": {"Fe": 63, "S": 23, "Sb": 14}}, {"branches": 14, "range_cm-1": [293, 443], "kinetic_energy_percent": {"S": 65, "Fe": 33}}], "zero_point_energy_meV_per_atom": 46.2, "vibrational_free_energy_meV_per_atom": {"50 K": 46, "100 K": 44, "200 K": 33, "298 K": 12, "600 K": -92, "1000 K": -289}, "vibrational_entropy_J_per_K_mol_atoms": {"50 K": 1.2, "100 K": 5.8, "200 K": 16.2, "298 K": 24.4, "600 K": 40.6, "1000 K": 53.1}, "isochoric_heat_capacity_J_per_K_mol_atoms": {"50 K": 3.3, "100 K": 10.6, "200 K": 18.9, "298 K": 21.9, "600 K": 24.1, "1000 K": 24.6}, "isochoric_specific_heat_at_298_K_J_per_g_K": 0.313, "mean_on_site_force_constant_N_per_m": {"Fe": 259, "Sb": 180, "S": 209}, "rms_displacement_along_one_axis_at_298_K_Å": {"Fe": 0.055, "Sb": 0.061, "S": 0.061}, "rms_displacement_along_one_axis_at_0_K_Å": {"Fe": 0.035, "Sb": 0.032, "S": 0.042}, "rms_displacement_by_axis_at_298_K_Å": {"Fe": {"a": 0.055, "b": 0.055, "c": 0.055}, "Sb": {"a": 0.061, "b": 0.06, "c": 0.061}, "S": {"a": 0.061, "b": 0.06, "c": 0.06}}}, "structure": {"cell": {"a": 6.018, "b": 5.908, "c": 5.996, "beta": 112.19}, "sites": [["Fe", "4e", 0.1986, 0.0169, 0.1972], ["Sb", "4e", 0.3527, 0.6319, 0.1305], ["S", "4e", 0.1415, 0.137, 0.8288]], "relaxed_in": "r²SCAN", "starting_structure": "a measured one from the Crystallography Open Database"}, "ground_state": {"method": "r²SCAN", "program": "dft", "energy_above_hull_meV_per_atom": 114, "magnetic_order": "none"}, "notes_on_the_results": {"notes": ["The zone's boundary is listed only where a wave doubles the cell. The softest mode there has 60% of its kinetic energy on Sb, 23% on Fe and 17% on S, and moves the atoms mostly along c.", "The remaining notes are on the crystal's structure and ground state.", "Without spin–orbit coupling, a narrow gap in r²SCAN of a compound of Sb, Te, Hg or Tl can be too wide as well as too narrow."]}, "run_times": {"this_property": ["r²SCAN single point, 82 runs: from 17 s (12 atoms, 288 k-points) to 77 s (24 atoms, 144 k-points) on 16 vCPUs (AMD EPYC), summing to 69 min.", "r²SCAN DFPT permittivity and Born charges with their ground state (12 atoms, 120 k-points, further k-points of its own for the field's response): 25 s on 16 vCPUs (AMD EPYC).", "phonopy, phonon spectrum and thermal properties from given force constants (12 atoms): 3 s on 4 vCPUs (AMD EPYC).", "phonopy, phonon density of states from given force constants (12 atoms): 2 s on 4 vCPUs (AMD EPYC).", "phonopy, phonon dispersion from given force constants (12 atoms): 1 s on 4 vCPUs (AMD EPYC).", "Together these used 19 vCPU-hours."]}}